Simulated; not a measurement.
{"material": "amorphous SiO₂/largely crystalline HfO₂ with an oxide layer of 75% Ce and 25% Ga", "family": "dipole layers between amorphous silica and largely crystalline hafnia", "design": {"dopant": "Ce", "codopant": "Ga", "share": 25}, "added_cations_1e14_per_cm2": {"Ce": 5.44, "Ga": 1.81}, "method": "Learned potentials made this structure. NEP89 quenched the two films, and PET-MAD relaxed them, and then, with every mass set to 25 u, melted the middle of the stack at 5000 K, held it at 3200 K for 4.5 ps, cooled it to 1400 K in 9 ps and then to 100 K, and relaxed it. r²SCAN at 500 eV (PAW, Γ point, dipole correction) then relaxed it for up to 12 steps, towards 0.12 eV/Å. Atoms tagged 0 stayed where the potentials put them, and those tagged 2 moved as one body. The undoped stacks' and crystalline oxides' values were calculated beforehand in the DFT code, with the same PAW files. A threshold shift is the vacuum step of a blank, which is the same stack with a layer of HfO₂, less this stack's.", "check_against_measurements": "This method missed its check: for six elements, differences between mean shifts were 0.32 V off, where 0.25 was allowed and predicting no change gives 0.44. That supports a large change's direction, and not its size. The other quantities are unchecked. No measured shift was compared for Ce. No measured shift was compared for Ga.", "limits": "There is no silicon channel, gate metal or fixed charge, and the layer was put at the interface by hand. The potentials have no explicit long-range electrostatics. PET-MAD's energies favour large dipoles more than r²SCAN's do, so it probably exaggerates differences between layers. The slab's free faces can set its gap. The melt's height is fixed by an assumed volume for each oxide, which the added thickness mostly repeats.", "note": "This is one small glass. Its step scatters from glass to glass by 0.6 to 1.2 V, depending on the layer, so only the mean of many is a prediction. A state's shares are as the DFT code divides it among the atoms, and another division would give other shares.", "zero_of_the_shifts": "The blank only adds HfO₂ to HfO₂, which should shift nothing, yet its vacuum step lies 0.26 ± 0.05 V from that of the stack with no layer, for an unknown cause. So the zero of these shifts is unsure by about that much, and those from the blank were mostly more negative than the measured ones.", "threshold_shift_of_all_cells_V": {"mean": -0.463, "standard_error": 0.065, "cells": 123, "mean_from_the_stack_with_no_layer": -0.201}, "r2SCAN": {"vacuum_step_hafnia_less_silica_eV": -1.554, "slab_gap_eV": 0.965, "highest_filled_state_shares": {"O": 0.94, "Si": 0.02, "Hf": 0.01, "Ce": 0.02, "Ga": 0.0}, "lowest_empty_state_shares": {"O": 0.03, "Si": 0.0, "Hf": 0.0, "Ce": 0.97, "Ga": 0.0}, "threshold_shift_V": 0.604, "largest_force_left_eV_per_angstrom": 0.77, "dopants": {"Ce": {"effective_coordination_number": 4.16, "oxygen_bond_angstrom": 2.166, "share_of_its_oxygens_on_Si": 0.46, "share_of_its_oxygens_on_Hf": 0.5}, "Ga": {"effective_coordination_number": 3.89, "oxygen_bond_angstrom": 1.862, "share_of_its_oxygens_on_Si": 0.14, "share_of_its_oxygens_on_Hf": 0.86}}, "Si_O_Si_bridges": 38, "oxygens_on_one_Si": 20, "O_O_bonds": 0}, "structure_from_the_learned_potentials": {"cell_angstrom": [10.5, 10.5, 29.0], "elements": "O O O O Si O O Si O O O Si O O Si O O Si O O O O O O O O O O Si O Si O Si O O Si O Si O O O O Si O Si O O Si O O Si Si Si O O Si O O O O O Si Si O Si Si O Si Si Si O O O O O O O O O O Hf Hf Hf Hf Hf O Hf O O Hf Hf O O O O O O O O Hf O O O Hf Hf O Hf O O Hf Hf O Hf O O Hf O O O O O O Hf O O Hf Hf Hf O O Hf Hf Hf O Hf O O O O O O O O O Ce O O O O O O O Ce Ga O O O Ga Ce O O Ce Ce O Ce O O", "tags": "01000010101100001000110010110110011101110110101010101000111111100011011021212121222121112212122222112212122111122221211112211211211122221111122111111111111111111111111", "positions_angstrom": [[1.927, 1.31, 7.563], [9.8, 1.674, 16.248], [3.949, 4.829, 5.792], [0.362, 1.265, 5.442], [1.901, 1.433, 5.93], [4.692, 8.739, 5.308], [1.067, 5.344, 14.623], [2.369, 4.428, 5.922], [5.53, 10.353, 9.532], [0.579, 6.617, 7.366], [0.449, 9.455, 11.992], [7.563, 5.998, 11.037], [9.398, 4.539, 7.143], [5.057, 4.369, 7.993], [8.849, 8.543, 5.988], [2.846, 0.21, 5.416], [2.596, 3.698, 16.222], [0.757, 1.27, 8.68], [10.086, 7.746, 5.267], [2.122, 8.178, 5.787], [9.573, 2.87, 12.821], [0.883, 6.501, 12.027], [7.41, 8.107, 5.355], [7.438, 3.297, 8.368], [5.21, 2.785, 9.991], [5.612, 6.641, 6.602], [4.61, 7.848, 9.379], [2.585, 5.944, 10.113], [5.364, 5.053, 6.562], [0.929, 4.153, 11.71], [6.916, 10.441, 10.452], [6.166, 9.104, 7.426], [8.04, 3.655, 6.891], [4.945, 10.059, 14.589], [0.104, 5.223, 9.49], [8.754, 8.302, 9.18], [9.86, 1.13, 7.875], [3.769, 0.431, 13.664], [8.824, 5.156, 11.615], [0.552, 2.575, 9.568], [2.357, 2.89, 5.369], [8.099, 9.723, 9.576], [0.123, 0.341, 15.86], [6.804, 4.389, 6.081], [1.117, 5.492, 10.779], [1.598, 4.3, 7.378], [2.321, 8.55, 10.302], [5.981, 8.136, 6.118], [6.422, 9.968, 16.811], [1.528, 5.65, 5.167], [5.992, 0.418, 15.572], [9.491, 1.085, 6.288], [6.056, 3.824, 9.147], [8.904, 10.156, 5.836], [3.611, 9.394, 7.614], [0.962, 7.053, 5.849], [4.624, 0.848, 12.381], [10.252, 8.214, 9.773], [9.787, 9.546, 16.447], [0.923, 0.057, 9.693], [6.582, 4.9, 10.289], [6.464, 8.394, 17.174], [3.391, 7.366, 10.369], [8.875, 8.168, 7.562], [4.966, 9.235, 8.505], [0.256, 5.11, 7.881], [7.921, 7.087, 9.877], [1.113, 9.493, 13.458], [3.306, 9.262, 6.014], [0.851, 9.157, 10.469], [6.628, 9.446, 11.732], [8.444, 2.309, 6.068], [2.458, 6.767, 23.771], [3.769, 0.349, 17.987], [2.454, 1.518, 23.774], [5.071, 7.862, 17.878], [5.955, 9.207, 23.829], [5.984, 0.463, 20.107], [4.203, 1.557, 21.819], [0.594, 0.107, 18.63], [9.456, 5.396, 22.299], [4.206, 2.81, 23.403], [0.707, 8.059, 23.401], [10.041, 4.905, 13.362], [7.704, 8.06, 23.401], [9.488, 7.986, 19.977], [2.266, 9.545, 18.092], [2.532, 0.571, 20.234], [7.705, 1.56, 21.818], [0.706, 2.809, 23.402], [6.038, 4.074, 18.141], [2.456, 9.207, 23.833], [6.832, 6.648, 12.348], [0.707, 4.281, 22.013], [0.702, 1.558, 21.817], [2.456, 3.958, 23.831], [9.454, 6.764, 23.771], [7.703, 6.809, 21.816], [5.205, 1.702, 16.037], [0.629, 1.774, 19.746], [5.954, 6.766, 23.771], [9.456, 3.955, 23.824], [7.623, 8.28, 18.32], [2.458, 0.146, 22.304], [9.44, 9.392, 18.57], [5.955, 1.517, 23.774], [5.956, 5.396, 22.3], [9.554, 5.547, 20.169], [0.47, 8.112, 18.087], [7.901, 6.603, 19.663], [4.328, 1.497, 19.638], [7.705, 9.532, 22.013], [5.956, 0.146, 22.303], [9.456, 9.204, 23.824], [5.956, 3.958, 23.828], [7.701, 1.866, 19.762], [4.204, 6.807, 21.814], [5.916, 5.944, 20.123], [2.622, 8.141, 19.548], [1.852, 2.987, 18.908], [6.092, 3.101, 19.938], [4.205, 4.28, 22.014], [4.205, 8.058, 23.401], [7.416, 1.408, 10.933], [8.862, 4.086, 14.931], [7.706, 2.81, 23.402], [8.048, 2.534, 15.853], [4.06, 6.748, 19.663], [4.206, 9.53, 22.014], [2.476, 5.607, 20.166], [0.697, 6.729, 19.615], [3.259, 1.892, 16.468], [9.457, 0.145, 22.301], [0.71, 9.532, 22.015], [2.456, 5.395, 22.301], [7.705, 4.282, 22.012], [9.051, 0.234, 20.054], [1.685, 0.395, 16.419], [3.988, 5.564, 17.886], [2.718, 9.77, 13.268], [4.313, 2.896, 18.154], [9.456, 1.513, 23.774], [0.705, 6.806, 21.817], [9.145, 6.481, 14.394], [2.834, 5.647, 13.378], [6.442, 4.087, 16.102], [3.833, 4.168, 12.605], [0.981, 5.693, 17.837], [0.307, 0.147, 14.248], [7.418, 2.452, 17.797], [3.966, 7.258, 11.898], [7.518, 5.471, 18.117], [0.363, 7.096, 15.964], [2.342, 4.42, 17.861], [6.642, 3.947, 13.321], [1.063, 8.107, 14.283], [7.299, 0.995, 14.818], [4.019, 6.964, 16.518], [5.573, 8.28, 13.032], [4.422, 6.562, 14.768], [6.7, 7.577, 15.809], [9.434, 2.85, 10.92], [5.535, 2.8, 12.109], [9.445, 2.783, 19.785], [7.117, 5.578, 14.785], [3.138, 1.634, 14.458], [2.567, 8.057, 16.635]]}, "structure_after_r2SCAN": {"cell_angstrom": [10.5, 10.5, 29.0], "elements": "O O O O Si O O Si O O O Si O O Si O O Si O O O O O O O O O O Si O Si O Si O O Si O Si O O O O Si O Si O O Si O O Si Si Si O O Si O O O O O Si Si O Si Si O Si Si Si O O O O O O O O O O Hf Hf Hf Hf Hf O Hf O O Hf Hf O O O O O O O O Hf O O O Hf Hf O Hf O O Hf Hf O Hf O O Hf O O O O O O Hf O O Hf Hf Hf O O Hf Hf Hf O Hf O O O O O O O O O Ce O O O O O O O Ce Ga O O O Ga Ce O O Ce Ce O Ce O O", "tags": "01000010101100001000110010110110011101110110101010101000111111100011011021212121222121112212122222112212122111122221211112211211211122221111122111111111111111111111111", "positions_angstrom": [[1.927, 1.31, 7.563], [9.527, 1.908, 15.822], [3.949, 4.829, 5.792], [0.362, 1.265, 5.442], [1.901, 1.433, 5.93], [4.692, 8.739, 5.308], [1.09, 5.766, 14.475], [2.369, 4.428, 5.922], [5.574, 10.342, 9.53], [0.579, 6.617, 7.366], [0.207, 9.713, 11.678], [7.515, 5.953, 11.015], [9.398, 4.539, 7.143], [5.057, 4.369, 7.993], [8.849, 8.543, 5.988], [2.846, 0.21, 5.416], [2.731, 4.128, 15.622], [0.757, 1.27, 8.68], [10.086, 7.746, 5.267], [2.122, 8.178, 5.787], [9.772, 3.127, 13.115], [0.602, 6.569, 11.853], [7.41, 8.107, 5.355], [7.438, 3.297, 8.368], [5.335, 2.671, 9.969], [5.612, 6.641, 6.602], [4.587, 7.867, 9.4], [2.57, 5.949, 10.084], [5.364, 5.053, 6.562], [1.139, 4.24, 11.806], [6.953, 10.392, 10.45], [6.166, 9.104, 7.426], [8.04, 3.655, 6.891], [4.678, 10.254, 14.33], [0.133, 5.096, 9.491], [8.746, 8.222, 9.167], [9.86, 1.13, 7.875], [3.618, 0.67, 13.309], [8.765, 5.061, 11.564], [0.58, 2.376, 9.815], [2.357, 2.89, 5.369], [8.131, 9.641, 9.621], [-0.018, 0.674, 15.459], [6.804, 4.389, 6.081], [1.122, 5.512, 10.751], [1.598, 4.3, 7.378], [2.283, 8.509, 10.43], [5.981, 8.136, 6.118], [6.265, 10.386, 16.504], [1.528, 5.65, 5.167], [5.82, 0.668, 15.148], [9.491, 1.085, 6.288], [6.056, 3.792, 9.128], [8.904, 10.156, 5.836], [3.611, 9.394, 7.614], [0.962, 7.053, 5.849], [4.613, 1.006, 12.127], [10.257, 8.063, 9.699], [9.731, 9.816, 16.033], [1.005, -0.155, 9.334], [6.509, 4.869, 10.305], [6.353, 8.806, 16.76], [3.379, 7.347, 10.38], [8.875, 8.168, 7.562], [4.966, 9.235, 8.505], [0.256, 5.11, 7.881], [7.886, 7.013, 9.836], [0.959, 9.841, 13.085], [3.306, 9.262, 6.014], [0.81, 9.106, 10.301], [6.603, 9.472, 11.766], [8.444, 2.309, 6.068], [2.372, 7.056, 23.274], [3.72, 0.7, 17.488], [2.368, 1.807, 23.277], [5.026, 8.175, 17.496], [5.87, 9.496, 23.332], [5.91, 0.714, 19.611], [4.117, 1.846, 21.322], [0.45, 0.477, 18.218], [9.371, 5.685, 21.802], [4.121, 3.099, 22.907], [0.622, 8.348, 22.904], [10.059, 5.26, 13.248], [7.619, 8.349, 22.904], [9.361, 8.276, 19.526], [2.174, 9.958, 17.767], [2.468, 0.87, 19.698], [7.62, 1.849, 21.322], [0.621, 3.098, 22.905], [5.913, 4.416, 17.762], [2.371, 9.496, 23.336], [6.806, 6.629, 12.334], [0.622, 4.57, 21.516], [0.616, 1.847, 21.32], [2.371, 4.248, 23.334], [9.369, 7.053, 23.274], [7.618, 7.098, 21.32], [5.09, 2.028, 15.509], [0.55, 2.157, 19.232], [5.869, 7.055, 23.274], [9.371, 4.244, 23.328], [7.57, 8.595, 17.813], [2.373, 0.435, 21.808], [9.348, 9.704, 18.14], [5.87, 1.806, 23.277], [5.87, 5.685, 21.803], [9.448, 5.838, 19.641], [0.455, 8.502, 17.757], [7.82, 6.906, 19.147], [4.306, 1.794, 19.162], [7.62, 9.822, 21.516], [5.87, 0.435, 21.807], [9.371, 9.493, 23.328], [5.871, 4.247, 23.331], [7.613, 2.145, 19.244], [4.118, 7.096, 21.317], [5.849, 6.143, 19.585], [2.599, 8.481, 19.144], [1.7, 3.207, 18.077], [5.994, 3.345, 19.513], [4.12, 4.569, 21.517], [4.12, 8.347, 22.904], [7.557, 1.33, 10.955], [8.895, 4.566, 15.058], [7.621, 3.099, 22.905], [7.824, 2.847, 15.286], [3.971, 7.065, 19.226], [4.12, 9.82, 21.518], [2.386, 5.9, 19.696], [0.614, 7.041, 19.177], [3.156, 2.211, 16.053], [9.372, 0.434, 21.805], [0.624, 9.821, 21.518], [2.371, 5.684, 21.804], [7.62, 4.571, 21.515], [8.904, 0.522, 19.592], [1.537, 0.769, 16.036], [3.861, 5.906, 17.467], [2.538, 10.1, 12.804], [4.216, 3.249, 17.708], [9.371, 1.802, 23.277], [0.62, 7.096, 21.32], [9.146, 6.867, 14.177], [2.96, 5.238, 13.442], [6.121, 4.447, 15.738], [4.271, 4.196, 12.56], [0.936, 6.045, 17.406], [0.168, 0.523, 13.842], [7.261, 2.816, 17.315], [3.958, 7.173, 11.892], [7.387, 5.908, 17.474], [0.34, 7.543, 15.625], [2.268, 4.778, 17.306], [7.067, 3.722, 13.457], [0.968, 8.5, 13.942], [7.111, 1.122, 14.312], [3.9, 7.342, 16.174], [5.452, 8.294, 12.973], [4.382, 6.755, 14.536], [6.543, 8.101, 15.323], [9.559, 2.699, 11.244], [5.841, 2.75, 12.07], [9.352, 3.087, 19.296], [7.224, 5.916, 14.822], [2.95, 1.9, 14.053], [2.515, 8.49, 16.272]]}, "run_times": ["melt and quench of 2 cells with the learned potential PET-MAD, 64 runs (167 atoms): 2,063 to 5,001 s each on 4 vCPUs (AMD EPYC, Intel Xeon).", "r²SCAN relaxation, 128 runs (167 atoms): 434 to 13,799 s each on 16 vCPUs (AMD EPYC, Intel Xeon).", "HSE06 single point, 4 runs (167 atoms): 563 to 1,136 s each on 16 vCPUs (AMD EPYC, Intel Xeon)."]}